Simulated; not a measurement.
{"material": "amorphous SiO₂/largely crystalline HfO₂ with an oxide layer of 75% Dy and 25% Na", "family": "dipole layers between amorphous silica and largely crystalline hafnia", "design": {"dopant": "Na", "codopant": "Dy", "share": 75}, "added_cations_1e14_per_cm2": {"Dy": 5.44, "Na": 1.81}, "method": "Learned potentials made this structure. NEP89 quenched the two films, and PET-MAD relaxed them, and then, with every mass set to 25 u, melted the middle of the stack at 5000 K, held it at 3200 K for 4.5 ps, cooled it to 1400 K in 9 ps and then to 100 K, and relaxed it. r²SCAN in our DFT code at 500 eV (PAW, Γ point, dipole correction) then relaxed it for up to 12 steps, towards 0.12 eV/Å. Atoms tagged 0 stayed where the potentials put them, and those tagged 2 moved as one body. The undoped stacks' and crystalline oxides' values were calculated beforehand in our DFT code, with the same PAW files. A threshold shift is the vacuum step of a blank, which is the same stack with a layer of HfO₂, less this stack's. The learned potential is poor for open 4f shells, so it melted Y in place of Dy, and only the DFT relaxation tells the two apart. There Dy is trivalent, with its 4f electrons held in the core, so their levels are left out of the gap.", "check_against_measurements": "This method missed its check: for six elements, differences between mean shifts were 0.32 V off, where 0.25 was allowed and predicting no change gives 0.44. That supports a large change's direction, and not its size. The other quantities are unchecked. Measured with Dy alone, in other stacks: about −0.25 V from a 1 nm cap, of which an unknown share reached the interface (Van Elshocht et al., Journal of Vacuum Science and Technology B 27, 209, 2009). No measured shift was compared for Na.", "limits": "There is no silicon channel, gate metal or fixed charge, and the layer was put at the interface by hand. The potentials have no explicit long-range electrostatics. PET-MAD's energies favour large dipoles more than r²SCAN's do, so it probably exaggerates differences between layers. The slab's free faces can set its gap. The melt's height is fixed by an assumed volume for each oxide, which the added thickness mostly repeats.", "note": "This is one small glass. Its step scatters from glass to glass by 0.6 to 1.2 V, depending on the layer, so only the mean of many is a prediction. A state's shares are as our DFT code divides it among the atoms, and another division would give other shares.", "caution": "Some of these results are doubtful; see the notes after them.", "zero_of_the_shifts": "The blank only adds HfO₂ to HfO₂, which should shift nothing, yet its vacuum step lies 0.26 ± 0.05 V from that of the stack with no layer, for an unknown cause. So the zero of these shifts is unsure by about that much, and those from the blank were mostly more negative than the measured ones.", "threshold_shift_of_all_cells_V": {"mean": -0.84, "standard_error": 0.089, "cells": 127, "mean_from_the_stack_with_no_layer": -0.579}, "r2SCAN": {"vacuum_step_hafnia_less_silica_eV": -1.59, "slab_gap_eV": 4.311, "highest_filled_state_shares": {"Si": 0.02, "O": 0.95, "Hf": 0.01, "Dy": 0.03, "Na": 0.0}, "lowest_empty_state_shares": {"Si": 0.0, "O": 0.39, "Hf": 0.61, "Dy": 0.0, "Na": 0.0}, "threshold_shift_V": -0.276, "largest_force_left_eV_per_angstrom": 0.097, "dopants": {"Dy": {"effective_coordination_number": 4.61, "oxygen_bond_angstrom": 2.241, "share_of_its_oxygens_on_Si": 0.61, "share_of_its_oxygens_on_Hf": 0.39}, "Na": {"effective_coordination_number": 4.62, "oxygen_bond_angstrom": 2.512, "share_of_its_oxygens_on_Si": 0.6, "share_of_its_oxygens_on_Hf": 0.5}}, "Si_O_Si_bridges": 41, "oxygens_on_one_Si": 14, "O_O_bonds": 0}, "structure_from_the_learned_potentials": {"cell_angstrom": [10.5, 10.5, 29.0], "elements": "Si O O O O Si O Si O O O O O O O O Si O O O O Si Si O Si Si Si Si O O O O O O O O O Si O O O Si Si O O O Si O Si Si Si Si O O Si O O O O O O O Si Si O O Si Si O Si O O O O O O O Hf O O O O O O Hf Hf Hf Hf Hf Hf Hf O O Hf Hf Hf Hf Hf Hf Hf Hf Hf Hf O O O O O Hf O O O Hf O O Hf O O O O O O O O O O O O O Hf O O Hf O O O O O Hf O O O O O O O Dy O O Dy O O Na Na O O Dy Dy O O Dy Dy", "tags": "000001100110010111111111100010001000000110111110011101001001010011111110221112121112121112222121111112212212211121221112221222122211222211122112111111111111111111", "positions_angstrom": [[9.438, 1.567, 7.299], [3.667, 6.087, 7.458], [10.252, 8.343, 5.678], [7.912, 2.169, 7.452], [0.241, 3.894, 8.58], [3.503, 1.333, 12.985], [7.399, 1.882, 11.269], [0.986, 3.529, 7.206], [6.335, 0.138, 7.213], [4.428, 6.276, 11.757], [5.759, 10.055, 15.321], [3.45, 8.221, 8.982], [4.907, 9.695, 5.321], [3.644, 2.601, 11.971], [9.073, 8.654, 8.178], [10.384, 5.79, 13.499], [0.253, 4.649, 12.404], [8.395, 3.571, 15.249], [1.581, 2.356, 10.399], [2.05, 1.54, 13.747], [4.448, 8.012, 14.454], [4.835, 5.311, 10.555], [8.621, 1.971, 15.282], [9.942, 4.846, 11.032], [9.586, 4.694, 9.457], [6.342, 1.71, 7.568], [2.511, 9.424, 8.391], [1.383, 8.343, 5.882], [0.207, 8.168, 15.307], [2.467, 2.821, 7.329], [5.47, 8.047, 7.262], [5.261, 2.635, 6.752], [6.05, 4.203, 10.869], [9.355, 0.16, 6.518], [1.267, 4.969, 6.532], [10.402, 2.577, 6.443], [9.43, 6.233, 8.918], [3.481, 10.419, 5.733], [10.253, 1.352, 8.693], [1.896, 10.39, 9.493], [5.319, 6.304, 9.334], [2.72, 5.62, 6.212], [0.19, 9.144, 11.666], [8.211, 3.82, 9.476], [6.055, 2.135, 9.112], [3.561, 4.349, 10.072], [2.62, 3.458, 11.049], [7.583, 8.795, 5.933], [6.082, 9.27, 6.398], [5.882, 1.121, 15.05], [5.909, 8.744, 14.322], [9.138, 7.756, 9.51], [2.229, 6.995, 5.448], [4.75, 1.72, 14.027], [9.071, 9.065, 6.589], [2.196, 9.582, 5.163], [8.494, 1.282, 16.708], [1.453, 8.596, 7.488], [3.56, 4.339, 5.545], [7.872, 8.271, 10.366], [3.37, 10.364, 7.374], [10.465, 8.152, 10.386], [4.518, 7.212, 8.27], [3.714, 2.834, 6.232], [2.287, 1.033, 16.609], [10.449, 3.162, 13.012], [0.836, 2.529, 14.229], [6.973, 2.992, 10.175], [1.828, 4.539, 11.986], [0.793, 1.018, 9.907], [10.482, 0.229, 11.094], [3.457, 1.497, 5.302], [0.313, 9.775, 21.81], [3.818, 2.001, 22.019], [0.405, 8.518, 18.082], [6.966, 1.085, 18.968], [2.003, 0.484, 19.8], [7.316, 0.529, 23.399], [5.592, 3.689, 19.998], [7.312, 9.775, 21.812], [3.646, 3.378, 18.074], [4.112, 6.223, 18.654], [2.044, 3.299, 20.17], [5.564, 6.936, 23.83], [7.5, 4.721, 19.728], [3.816, 0.527, 23.398], [9.052, 1.888, 18.544], [7.439, 9.728, 19.638], [2.131, 7.174, 18.438], [2.064, 8.366, 22.295], [9.065, 3.119, 22.315], [9.063, 4.493, 23.784], [2.066, 1.679, 23.834], [9.092, 7.244, 18.229], [5.565, 8.366, 22.295], [0.308, 9.835, 19.688], [2.051, 1.884, 18.336], [5.541, 2.309, 18.295], [7.455, 4.912, 16.476], [3.655, 4.625, 19.695], [3.732, 9.722, 19.626], [7.314, 5.785, 23.409], [3.814, 5.786, 23.409], [5.587, 8.93, 20.108], [9.064, 6.934, 23.83], [5.563, 9.74, 23.762], [1.523, 8.69, 12.384], [2.062, 4.493, 23.784], [5.566, 3.118, 22.316], [9.354, 9.137, 12.645], [7.22, 6.08, 18.234], [9.118, 8.465, 20.152], [0.314, 5.785, 23.408], [3.477, 8.702, 17.935], [3.813, 4.526, 21.83], [0.315, 0.529, 23.398], [4.225, 0.969, 18.812], [0.177, 0.646, 18.065], [5.685, 2.069, 16.33], [0.314, 4.527, 21.828], [5.564, 4.494, 23.783], [7.315, 4.527, 21.829], [2.056, 8.49, 20.166], [0.315, 2.004, 22.019], [9.067, 9.738, 23.763], [2.063, 6.935, 23.828], [9.134, 0.501, 19.993], [3.815, 7.249, 22.013], [0.314, 7.248, 22.011], [9.065, 8.364, 22.295], [7.492, 3.518, 18.033], [8.999, 3.338, 20.159], [2.066, 3.118, 22.315], [9.066, 1.678, 23.837], [7.314, 7.248, 22.012], [7.317, 2.003, 22.02], [0.272, 3.14, 18.246], [0.422, 5.937, 17.979], [0.344, 4.62, 19.65], [5.568, 1.678, 23.837], [2.066, 9.74, 23.763], [1.978, 5.801, 19.953], [7.866, 8.786, 17.955], [3.81, 9.774, 21.81], [8.965, 6.253, 16.247], [7.029, 7.775, 14.938], [0.739, 5.79, 15.729], [2.586, 6.569, 16.487], [5.642, 5.201, 15.932], [0.722, 10.098, 16.215], [3.721, 10.419, 12.349], [7.374, 1.386, 14.342], [3.67, 3.357, 15.702], [6.457, 3.211, 12.98], [10.179, 1.486, 14.867], [9.17, 5.863, 19.816], [3.626, 8.249, 12.395], [9.081, 7.549, 14.172], [1.364, 3.706, 15.187], [6.194, 9.186, 12.793], [4.697, 7.071, 16.605], [7.668, 10.092, 11.522]]}, "structure_after_r2SCAN": {"cell_angstrom": [10.5, 10.5, 29.0], "elements": "Si O O O O Si O Si O O O O O O O O Si O O O O Si Si O Si Si Si Si O O O O O O O O O Si O O O Si Si O O O Si O Si Si Si Si O O Si O O O O O O O Si Si O O Si Si O Si O O O O O O O Hf O O O O O O Hf Hf Hf Hf Hf Hf Hf O O Hf Hf Hf Hf Hf Hf Hf Hf Hf Hf O O O O O Hf O O O Hf O O Hf O O O O O O O O O O O O O Hf O O Hf O O O O O Hf O O O O O O O Dy O O Dy O O Na Na O O Dy Dy O O Dy Dy", "tags": "000001100110010111111111100010001000000110111110011101001001010011111110221112121112121112222121111112212212211121221112221222122211222211122112111111111111111111", "positions_angstrom": [[9.438, 1.567, 7.299], [3.667, 6.087, 7.458], [10.252, 8.343, 5.678], [7.912, 2.169, 7.452], [0.241, 3.894, 8.58], [3.757, 1.107, 12.677], [7.405, 1.854, 11.314], [0.986, 3.529, 7.206], [6.335, 0.138, 7.213], [4.414, 6.144, 11.695], [5.803, 9.68, 15.235], [3.45, 8.221, 8.982], [4.907, 9.695, 5.321], [3.852, 2.498, 11.818], [9.073, 8.654, 8.178], [10.466, 5.429, 13.447], [0.368, 4.402, 12.268], [8.703, 2.856, 15.122], [1.662, 2.262, 10.342], [2.273, 1.199, 13.372], [4.511, 7.624, 14.349], [4.872, 5.242, 10.469], [8.914, 1.285, 14.985], [10.013, 4.795, 10.983], [9.582, 4.685, 9.432], [6.342, 1.71, 7.568], [2.511, 9.424, 8.391], [1.383, 8.343, 5.882], [0.3, 7.649, 15.267], [2.467, 2.821, 7.329], [5.47, 8.047, 7.262], [5.261, 2.635, 6.752], [6.093, 4.183, 10.839], [9.355, 0.16, 6.518], [1.267, 4.969, 6.532], [10.402, 2.577, 6.443], [9.43, 6.233, 8.918], [3.481, 10.419, 5.733], [10.253, 1.352, 8.693], [1.86, 10.338, 9.498], [5.351, 6.297, 9.302], [2.72, 5.62, 6.212], [0.254, 9.063, 11.701], [8.23, 3.785, 9.48], [6.074, 2.11, 9.119], [3.639, 4.255, 9.936], [2.755, 3.334, 10.934], [7.583, 8.795, 5.933], [6.082, 9.27, 6.398], [6.08, 0.689, 14.81], [5.976, 8.348, 14.275], [9.19, 7.766, 9.518], [2.229, 6.995, 5.448], [4.972, 1.38, 13.817], [9.071, 9.065, 6.589], [2.196, 9.582, 5.163], [9.107, 0.398, 16.319], [1.453, 8.596, 7.488], [3.56, 4.339, 5.545], [7.974, 8.317, 10.418], [3.37, 10.364, 7.374], [10.545, 8.098, 10.393], [4.518, 7.212, 8.27], [3.714, 2.834, 6.232], [2.52, 0.302, 16.32], [10.613, 2.848, 12.707], [1.014, 2.115, 13.848], [7.007, 2.94, 10.192], [1.956, 4.387, 11.895], [0.77, 0.963, 9.912], [10.476, 0.155, 11.122], [3.457, 1.497, 5.302], [0.694, 8.725, 21.649], [4.199, 0.951, 21.857], [0.728, 7.365, 18.072], [7.374, 0.069, 18.629], [2.383, -0.558, 19.603], [7.697, -0.521, 23.238], [5.961, 2.625, 19.814], [7.693, 8.725, 21.651], [3.998, 2.37, 17.918], [4.419, 5.15, 18.362], [2.431, 2.266, 20.002], [5.945, 5.886, 23.669], [7.888, 3.674, 19.582], [4.197, -0.523, 23.236], [9.423, 0.869, 18.346], [7.796, 8.749, 19.476], [2.485, 6.151, 18.276], [2.445, 7.316, 22.134], [9.446, 2.069, 22.153], [9.444, 3.443, 23.622], [2.447, 0.629, 23.673], [9.441, 6.268, 18.173], [5.946, 7.316, 22.133], [0.684, 8.794, 19.515], [2.439, 0.874, 18.172], [5.909, 1.336, 18.098], [7.71, 4.103, 16.369], [4.018, 3.622, 19.521], [4.119, 8.714, 19.464], [7.695, 4.735, 23.248], [4.195, 4.736, 23.247], [5.964, 7.923, 19.96], [9.445, 5.884, 23.668], [5.944, 8.69, 23.6], [1.634, 8.704, 12.403], [2.443, 3.443, 23.622], [5.947, 2.068, 22.154], [9.471, 8.932, 12.745], [7.523, 5.086, 18.189], [9.438, 7.454, 20.019], [0.695, 4.735, 23.246], [3.881, 7.682, 17.804], [4.194, 3.476, 21.668], [0.696, -0.521, 23.236], [4.617, -0.063, 18.551], [0.528, -0.427, 17.881], [6.094, 1.62, 16.116], [0.694, 3.477, 21.667], [5.945, 3.444, 23.622], [7.696, 3.477, 21.667], [2.472, 7.458, 20.009], [0.696, 0.954, 21.858], [9.448, 8.688, 23.601], [2.444, 5.885, 23.667], [9.502, -0.506, 19.811], [4.196, 6.199, 21.852], [0.695, 6.198, 21.85], [9.446, 7.314, 22.134], [7.898, 2.55, 17.861], [9.389, 2.273, 19.988], [2.448, 2.068, 22.153], [9.447, 0.628, 23.675], [7.695, 6.198, 21.85], [7.698, 0.953, 21.859], [0.66, 2.076, 18.098], [0.746, 4.866, 17.78], [0.709, 3.581, 19.467], [5.948, 0.628, 23.676], [2.447, 8.69, 23.602], [2.334, 4.769, 19.78], [8.217, 7.808, 17.825], [4.191, 8.724, 21.648], [9.14, 5.527, 16.118], [7.06, 7.352, 14.909], [0.894, 5.22, 15.546], [2.863, 5.726, 16.247], [6.012, 4.529, 15.582], [0.756, 9.713, 15.752], [4.034, 10.262, 11.922], [7.61, 0.721, 14.097], [3.763, 2.907, 15.681], [6.167, 3.33, 12.991], [10.414, 0.951, 14.334], [9.55, 4.814, 19.697], [3.737, 8.125, 12.296], [9.151, 7.13, 14.145], [1.495, 3.185, 14.93], [6.26, 8.86, 12.774], [4.928, 6.343, 16.289], [7.742, 10.036, 11.714]]}, "notes_on_the_results": {"known_limit": "Where our DFT code holds a lanthanide's 4f shell in the core, it uses pslibrary's PAW files with an added f projector. That projector was set by agreement with VASP, so a repeat in VASP isn't wholly independent. "}, "run_times": ["melt and quench of 2 cells with the learned potential PET-MAD, 64 runs (162 atoms): 2,286 to 7,151 s each on 4 vCPUs (AMD EPYC, Intel Xeon).", "r²SCAN relaxation in our DFT code, 127 runs (162 atoms): 120 to 1,140 s each on 16 vCPUs (AMD EPYC, Intel Xeon).", "HSE06 single point in our DFT code, 4 runs (162 atoms): 818 to 1,476 s each on 16 vCPUs (Intel Xeon)."]}